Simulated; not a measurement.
{"formula": "Cr4V2O9", "space_group": "P-3c1", "property": "lattice thermal conductivity", "of": {"temperature_K": 600}, "method": {"name": "the phonons' Boltzmann equation with three-phonon, four-phonon and isotope scattering but none by spins, and wave-like tunnelling between branches, on forces from r²SCAN+U", "program": "The DFT code, phono3py 4.13 and FourPhonon 1.3, with our own scripts for the force constants", "known_error": "In our test of r²SCAN near 300 K on 44 crystals that are bonded in three dimensions, it lay typically 13% above single crystals' measured values and 50% above polycrystals', and one in ten was off by a factor of 2. None of those was a metal or a magnet, or held hydrogen."}, "notes": ["The crystal is taken as perfectly ordered, and any mixing of its elements on one kind of site, as in a solid solution, would usually lower the conductivity, and greatly if their masses differ widely.", "The conductivity is a mean over directions, for the perfect lattice as it is at 0 K, whether or not that survives to this temperature.", "The force constants were fitted to the forces in 48 randomly displaced supercells, with Born charges found by perturbation theory with PBEsol+U, on the crystal as relaxed in that, with a U of 2.8 eV on Cr and 2.4 eV on V.", "The forces are those of the antiferromagnetic state that was calculated, at 0 K. Heat that the spins carry is left out, and so is their scattering of phonons. That scattering would lower the lattice's part, above all where the spins are disordered. In our test at 300 K, MnF₂, MnO and MnTe, and NiO and Fe₂O₃ with a U, came out at 0.7 to 1.4 times their measured conductivities, but Cr₂O₃ at 3.4 times.", "The strongest bonds set the cubic forces' share, which says little of a loosely held atom.", "The carriers' medians are weighted by the heat that each mode carries, and that of the free path needn't be the product of the other two. These medians follow whichever modes still carry the heat, so more scattering can raise them.", "Branches are counted from the lowest at each wavevector.", "The phonons' mesh has 147 wavevectors, and a listed mode's share of the heat is that of all its equivalent wavevectors together. The modes nearest Γ also stand for the longer waves that the mesh misses, so their shares, and those of the lowest frequencies, depend on the mesh.", "Tunnelling between branches is in the conductivity, and is left out of the shares of the heat and of the medians.", "An element's sites are numbered in the order in which the structure lists them.", "The heat capacity and the diffusivity too are the vibrations' alone.", "Wavevectors q are in the reciprocal axes of the conventional cell.", "The remaining notes are on the crystal's structure and ground state.", "In our tests on oxides, the gap in r²SCAN with a U missed measured ones by 0.5 eV on average, and was about as often too wide as too narrow.", "r²SCAN+U can choose the wrong magnetic order, or give one to a crystal that really has none."], "structure": {"cell": {"a": 4.987, "c": 13.743}, "sites": [["Cr", "4d", "1/3", "2/3", 0.0134], ["Cr", "4d", "1/3", "2/3", 0.3186], ["V", "4c", 0, 0, 0.1491], ["O", "6f", 0.3064, 0, 0.25], ["O", "12g", 0.0268, 0.3635, 0.9174]], "relaxed_in": "r²SCAN+U (U = 1 eV on Cr and 1 eV on V)", "starting_structure": "a calculated one from the Alexandria database"}, "values": {"conductivity_W_per_m_K": 9.0, "conductivity_by_axis_W_per_m_K": {"a": 9.0, "b": 9.0, "c": 9.1}, "isotopically_pure_conductivity_W_per_m_K": 9.1, "conductivity_in_100_nm_grains_W_per_m_K": 6.7, "conductivity_by_axis_within_one_100_nm_grain_W_per_m_K": {"a": 6.8, "b": 6.8, "c": 6.5}, "frequency_below_which_heat_is_carried_in_100_nm_grains_cm-1": {"50%": 125, "90%": 280}, "percent_of_heat_by_the_lowest_three_branches_in_100_nm_grains": 47, "lattice_thermal_diffusivity_mm2_per_s": 2.3, "isochoric_heat_capacity_MJ_per_m3_K": 3.85, "heat_carriers": {"median_free_path_nm": 23, "median_speed_km_per_s": 4.1, "median_lifetime_ps": 4.6, "percent_of_heat_capacity_that_carries_half_the_heat": 0.85}, "frequency_below_which_heat_is_carried_cm-1": {"50%": 103, "90%": 260}, "percent_of_heat_by_frequency_cm-1": {"0 to 50": 9, "50 to 100": 39, "100 to 150": 22, "150 to 200": 14, "200 to 250": 5, "250 to 300": 6, "300 to 350": 2, "over 350": 3}, "percent_of_heat_by_branch": {"1": 23, "2": 12, "3": 23, "4": 6, "5": 8, "6": 3, "7 to 90": 25}, "modes_that_carry_the_most_heat": [{"branch": 3, "at": "q = (1/7, 0, 0)", "equivalent_wavevectors": 6, "frequency_cm-1": 91, "speed_km_per_s": 7.9, "lifetime_ps": 9.2, "percent_of_heat": 8.2}, {"branch": 3, "at": "q = (0, 0, 1/3)", "equivalent_wavevectors": 2, "frequency_cm-1": 67, "speed_km_per_s": 8.1, "lifetime_ps": 29, "percent_of_heat": 7.1}, {"branch": 1, "at": "q = (0, 1/7, 1/3)", "equivalent_wavevectors": 6, "frequency_cm-1": 57, "speed_km_per_s": 4.1, "lifetime_ps": 30, "percent_of_heat": 5.7}, {"branch": 1, "at": "q = (1/7, 0, 0)", "equivalent_wavevectors": 6, "frequency_cm-1": 49, "speed_km_per_s": 4.4, "lifetime_ps": 21, "percent_of_heat": 5.7}, {"branch": 5, "at": "q = (1/7, 0, 1/3)", "equivalent_wavevectors": 6, "frequency_cm-1": 110, "speed_km_per_s": 7.7, "lifetime_ps": 4.6, "percent_of_heat": 3.0}, {"branch": 1, "at": "q = (1/7, 0, 1/3)", "equivalent_wavevectors": 6, "frequency_cm-1": 60, "speed_km_per_s": 4.2, "lifetime_ps": 14, "percent_of_heat": 2.9}, {"branch": 2, "at": "q = (0, 1/7, 1/3)", "equivalent_wavevectors": 6, "frequency_cm-1": 58, "speed_km_per_s": 4.3, "lifetime_ps": 13, "percent_of_heat": 2.7}, {"branch": 5, "at": "q = (0, 1/7, 1/3)", "equivalent_wavevectors": 6, "frequency_cm-1": 114, "speed_km_per_s": 7.8, "lifetime_ps": 3.1, "percent_of_heat": 2.1}], "heat_capacity_weighted_anharmonic_linewidth_percent_of_frequency": 2.0, "cubic_forces_at_classical_thermal_displacements_percent_of_harmonic": 21, "four_phonon_percent_of_heat_carrying_phonons_scattering": 5, "tunnelling_percent_of_conductivity": 11}, "ground_state": {"method": "r²SCAN+U", "program": "dft", "energy_above_hull_meV_per_atom": 8, "magnetic_order": "antiferromagnetic"}, "notes_on_the_results": {"notes": ["The conductivity would be 5% higher without four-phonon scattering, and unchanged in the relaxation-time approximation.", "Our own correction for the longest sound waves, which phono3py's mesh samples poorly, gives 15% of the conductivity.", "The grains' walls are taken to scatter every phonon. The conductivity in grains includes 0.97 W/(m K) of tunnelling, which was calculated again with the walls' scattering added to the modes' widths. The values by axis within one grain include tunnelling.", "Tunnelling isn't calculated again for the mean values without four-phonon scattering and with one isotope of each element, but is held at 0.97 W/(m K).", "By the fitted force constants, the lowest optical mode at Γ is 100 cm⁻¹, moving the atoms mostly perpendicular to c, with 47% of its kinetic energy on Cr (41% on Cr1), 32% on O (32% on O2) and 20% on V; and the lowest mode of the waves that double the cell, at A, is 53 cm⁻¹, moving the atoms mostly perpendicular to c, with 46% of its kinetic energy on Cr (24% on Cr1 and 22% on Cr2), 32% on O (22% on O2) and 23% on V. A mode can be low because its atoms are heavy, so these shares needn't show which atom is held most loosely.", "A separate calculation of its harmonic spectrum, by frozen waves, found no imaginary mode at its own wavevectors."]}, "run_times": {"this_property": ["Drawing of randomly displaced supercells: 2 s on 4 vCPUs (AMD EPYC).", "r²SCAN+U single point, 52 runs (spin-polarised): from 81 s (90 atoms, 2×2×2 k-mesh) to 17 min (150 atoms, 8 k-points) on 16 vCPUs (AMD EPYC), summing to 4.3 h.", "PBEsol+U single point, 2 runs (30 atoms, 36 k-points, spin-polarised): 23 s each on 4 vCPUs (AMD EPYC).", "PBEsol+U single point (30 atoms, 144 k-points, spin-polarised): 19 s on 16 vCPUs (AMD EPYC).", "PBEsol+U search for the lowest filling of the orbitals (30 atoms, 9 k-points, spin-polarised, light settings): 62 s on 4 vCPUs (AMD EPYC).", "PBEsol+U relaxation (30 atoms, 36 k-points, spin-polarised, 6 steps): 20 s on 16 vCPUs (AMD EPYC).", "PBEsol+U single point with band energies, 2 runs (30 atoms, 144 k-points, spin-polarised): 31 s (bands at 36 k-points) and 44 s (bands at 51 k-points) on 16 vCPUs (AMD EPYC).", "PBEsol+U DFPT permittivity and Born charges with their ground state (30 atoms, 144 k-points, further k-points of its own for the field's response, spin-polarised): 2.2 min on 16 vCPUs (AMD EPYC).", "phono3py and FourPhonon, phonon Boltzmann transport with three-phonon scattering and randomly sampled four-phonon processes, after a fit of force constants to given forces (30 atoms, 147 three-phonon q-points): 4.5 min on 16 vCPUs (AMD EPYC).", "Together these used 72 vCPU-hours."]}}